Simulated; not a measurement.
{"series": "Ions by the loss of O from Ta(O)X2, in the gas", "what_changes": "the ligand X", "about": "These values are gathered from the members' own records, and the series may have further members that aren't given here. A pair of members is compared in the methods that have both. The methods disagree on it if two put it in opposite orders, each by more than any stated margin, and it's otherwise too close to tell if one is within that margin. Signs are counted likewise. A percentage is null where the mean size is within the margin. Agreement between methods doesn't show that they're right.", "quantities": [{"quantity": "the threshold at 0 K of dissociative attachment, with the electron on what is lost, in eV", "methods_and_checks": ["A threshold is the least energy that an electron has to bring for the parts at rest, with no barrier or resonance calculated, and a negative one means that the step gives out energy. Single points in PySCF, in a triple-zeta basis with diffuse functions (quadruple zeta for CCSD(T)), on ωB97X-D3(BJ) structures, with a shared spin–orbit shift and, unless the value is vertical, zero-point energy. A member may never have been made. Each ion has the lowest form that any start reached. Other isomers weren't searched for, and may lie lower. Thresholds of attachment aren't checked against measurements."], "members": [{"member": "e⁻ + Ta(O)H2 → TaH2 + O⁻ (X = H)", "note": "The doublet of TaH2 lies too close to its quartet to be sure of its spin.", "ωB97M-V": 6.93, "PBE0-D3(BJ)": 6.93, "r²SCAN-D4": 7.11, "B2GP-PLYP-D3(BJ)": 7.34, "CCSD(T)": 7.21}, {"member": "e⁻ + Ta(O)Me2 → TaMe2 + O⁻ (X = Me)", "note": "In the reference determinant of CCSD(T), TaMe2 is a mixture of spins (⟨S²⟩ is 1.10, against 0.75 for a pure doublet), which makes CCSD(T) and B2GP-PLYP-D3(BJ) less sure.", "ωB97M-V": 6.66, "PBE0-D3(BJ)": 6.83, "r²SCAN-D4": 6.93, "B2GP-PLYP-D3(BJ)": 7.09, "CCSD(T)": 6.96}, {"member": "e⁻ + TaOF2 → TaF2 + O⁻ (X = F)", "note": "The methods disagree on the spin of TaF2: the doublet is lower in ωB97M-V, by up to 0.05 eV. The relaxed TaF2 is taken as the quartet in every method.", "ωB97M-V": 6.47, "PBE0-D3(BJ)": 6.43, "r²SCAN-D4": 6.64, "B2GP-PLYP-D3(BJ)": 6.77, "CCSD(T)": 6.62}, {"member": "e⁻ + TaOCl2 → TaCl2 + O⁻ (X = Cl)", "note": "The methods disagree on the spin of TaCl2: the doublet is lower in ωB97M-V, by up to 0.03 eV. The relaxed TaCl2 is taken as the quartet in every method.", "ωB97M-V": 6.57, "PBE0-D3(BJ)": 6.53, "r²SCAN-D4": 6.75, "B2GP-PLYP-D3(BJ)": 6.89, "CCSD(T)": 6.74}, {"member": "e⁻ + TaOBr2 → TaBr2 + O⁻ (X = Br)", "note": "The doublet of TaBr2 lies too close to its quartet to be sure of its spin.", "ωB97M-V": 6.59, "PBE0-D3(BJ)": 6.55, "r²SCAN-D4": 6.77, "B2GP-PLYP-D3(BJ)": 6.92, "CCSD(T)": 6.77}, {"member": "e⁻ + TaOI2 → TaI2 + O⁻ (X = I)", "note": "The doublet of TaI2 lies too close to its quartet to be sure of its spin.", "ωB97M-V": 6.63, "PBE0-D3(BJ)": 6.59, "r²SCAN-D4": 6.8, "B2GP-PLYP-D3(BJ)": 6.96, "CCSD(T)": 6.81}, {"member": "e⁻ + TaO(NH2)2 → Ta(NH2)2 + O⁻ (X = NH2, amido)", "ωB97M-V": 6.62, "PBE0-D3(BJ)": 6.83, "r²SCAN-D4": 7.01, "B2GP-PLYP-D3(BJ)": 6.99, "CCSD(T)": 6.86}, {"member": "e⁻ + TaO(OH)2 → Ta(OH)2 + O⁻ (X = OH, hydroxo)", "note": "The methods disagree on the spin of Ta(OH)2: the quartet is lower in PBE0-D3(BJ), by up to 0.06 eV. The relaxed Ta(OH)2 is taken as the doublet in every method. In the reference determinant of B2GP-PLYP-D3(BJ), Ta(OH)2 is a mixture of spins (⟨S²⟩ is 1.27, against 0.75 for a pure doublet), which makes B2GP-PLYP-D3(BJ) less sure.", "ωB97M-V": 6.17, "PBE0-D3(BJ)": 6.44, "r²SCAN-D4": 6.58, "B2GP-PLYP-D3(BJ)": 6.6, "CCSD(T)": 6.43}, {"member": "e⁻ + TaO(OMe)2 → Ta(OMe)2 + O⁻ (X = OMe, methoxo)", "note": "The methods disagree on the spin of Ta(OMe)2: the quartet is lower in PBE0-D3(BJ), by up to 0.07 eV. The relaxed Ta(OMe)2 is taken as the doublet in every method.", "ωB97M-V": 6.06, "PBE0-D3(BJ)": 6.37, "r²SCAN-D4": 6.45, "B2GP-PLYP-D3(BJ)": 6.42, "CCSD(T)": 6.3}], "agreement": {"margin": 0.05, "all methods": {"on_each_member's_sign": {"agree": 9, "disagree": 0}, "on_each_pair's_order": {"agree": 27, "disagree": 1, "too_close_to_tell": 8}}, "PBE0-D3(BJ) against ωB97M-V": {"on_each_member's_sign": {"agree": 9, "disagree": 0}, "on_each_pair's_order": {"agree": 28, "disagree": 0, "too_close_to_tell": 8}, "mean_difference": 0.0889, "mean_absolute_difference_as_percent_of_the_mean_size": 1.9, "mean_absolute_difference_in_changes_between_members_as_percent_of_their_mean_size": 57.1}, "r²SCAN-D4 against ωB97M-V": {"on_each_member's_sign": {"agree": 9, "disagree": 0}, "on_each_pair's_order": {"agree": 28, "disagree": 0, "too_close_to_tell": 8}, "mean_difference": 0.26, "mean_absolute_difference_as_percent_of_the_mean_size": 4.0, "mean_absolute_difference_in_changes_between_members_as_percent_of_their_mean_size": 40.0}, "B2GP-PLYP-D3(BJ) against ωB97M-V": {"on_each_member's_sign": {"agree": 9, "disagree": 0}, "on_each_pair's_order": {"agree": 29, "disagree": 0, "too_close_to_tell": 7}, "mean_difference": 0.364, "mean_absolute_difference_as_percent_of_the_mean_size": 5.6, "mean_absolute_difference_in_changes_between_members_as_percent_of_their_mean_size": 19.7}, "CCSD(T) against ωB97M-V": {"on_each_member's_sign": {"agree": 9, "disagree": 0}, "on_each_pair's_order": {"agree": 29, "disagree": 0, "too_close_to_tell": 7}, "mean_difference": 0.222, "mean_absolute_difference_as_percent_of_the_mean_size": 3.4, "mean_absolute_difference_in_changes_between_members_as_percent_of_their_mean_size": 21.6}}}, {"quantity": "the threshold at 0 K of dissociative ionisation, in eV", "methods_and_checks": ["A threshold is the least energy that an electron has to bring for the parts at rest, with no barrier or resonance calculated, and a negative one means that the step gives out energy. Single points in PySCF, in a triple-zeta basis with diffuse functions (quadruple zeta for CCSD(T)), on ωB97X-D3(BJ) structures, with a shared spin–orbit shift and, unless the value is vertical, zero-point energy. A member may never have been made. Each ion has the lowest form that any start reached. Other isomers weren't searched for, and may lie lower. The check that follows covers only the members that are marked as within it. On 16 measured thresholds of dissociative ionisation (of halomethanes, three hydrides and three carbonyls), ωB97M-V is off by a mean of 0.25 eV (2.1%), which passes the limit of 3% that was set beforehand, as do its trends."], "members": [{"member": "e⁻ + Ta(O)H2 → TaH2⁺ + O + 2 e⁻ (X = H)", "note": "CCSD(T) is unsure, since its triples move it by 0.61 eV for this value.", "ωB97M-V": 15.75, "PBE0-D3(BJ)": 15.75, "r²SCAN-D4": 16.08, "B2GP-PLYP-D3(BJ)": 16.02, "CCSD(T)": 15.96}, {"member": "e⁻ + Ta(O)Me2 → TaMe2⁺ + O + 2 e⁻ (X = Me)", "ωB97M-V": 14.78, "PBE0-D3(BJ)": 14.66, "r²SCAN-D4": 14.92, "B2GP-PLYP-D3(BJ)": 14.99, "CCSD(T)": 15.02}, {"member": "e⁻ + TaOF2 → TaF2⁺ + O + 2 e⁻ (X = F)", "ωB97M-V": 15.93, "PBE0-D3(BJ)": 15.9, "r²SCAN-D4": 16.16, "B2GP-PLYP-D3(BJ)": 16.18, "CCSD(T)": 16.13}, {"member": "e⁻ + TaOCl2 → TaCl2⁺ + O + 2 e⁻ (X = Cl)", "ωB97M-V": 15.76, "PBE0-D3(BJ)": 15.66, "r²SCAN-D4": 15.93, "B2GP-PLYP-D3(BJ)": 15.97, "CCSD(T)": 15.96}, {"member": "e⁻ + TaOBr2 → TaBr2⁺ + O + 2 e⁻ (X = Br)", "ωB97M-V": 15.64, "PBE0-D3(BJ)": 15.5, "r²SCAN-D4": 15.77, "B2GP-PLYP-D3(BJ)": 15.8, "CCSD(T)": 15.82}, {"member": "e⁻ + TaOI2 → TaI2⁺ + O + 2 e⁻ (X = I)", "ωB97M-V": 15.49, "PBE0-D3(BJ)": 15.29, "r²SCAN-D4": 15.56, "B2GP-PLYP-D3(BJ)": 15.54, "CCSD(T)": 15.57}, {"member": "e⁻ + TaO(NH2)2 → Ta(NH2)2⁺ + O + 2 e⁻ (X = NH2, amido)", "note": "The singlet of Ta(NH2)2⁺ lies too close to its triplet to be sure of its spin.", "ωB97M-V": 14.59, "PBE0-D3(BJ)": 14.43, "r²SCAN-D4": 14.71, "B2GP-PLYP-D3(BJ)": 14.76, "CCSD(T)": 14.77}, {"member": "e⁻ + TaO(OH)2 → Ta(OH)2⁺ + O + 2 e⁻ (X = OH, hydroxo)", "note": "The singlet of Ta(OH)2⁺ lies too close to its triplet to be sure of its spin.", "ωB97M-V": 14.73, "PBE0-D3(BJ)": 14.66, "r²SCAN-D4": 14.94, "B2GP-PLYP-D3(BJ)": 14.91, "CCSD(T)": 14.9}, {"member": "e⁻ + TaO(OMe)2 → Ta(OMe)2⁺ + O + 2 e⁻ (X = OMe, methoxo)", "note": "The methods disagree on the spin of Ta(OMe)2⁺: the singlet is lower in ωB97M-V, by up to 0.07 eV. The relaxed Ta(OMe)2⁺ is taken as the triplet in every method.", "ωB97M-V": 14.24, "PBE0-D3(BJ)": 14.13, "r²SCAN-D4": 14.38, "B2GP-PLYP-D3(BJ)": 14.35, "CCSD(T)": 14.36}], "agreement": {"margin": 0.05, "all methods": {"on_each_member's_sign": {"agree": 9, "disagree": 0}, "on_each_pair's_order": {"agree": 34, "disagree": 0, "too_close_to_tell": 2}}, "PBE0-D3(BJ) against ωB97M-V": {"on_each_member's_sign": {"agree": 9, "disagree": 0}, "on_each_pair's_order": {"agree": 34, "disagree": 0, "too_close_to_tell": 2}, "mean_difference": -0.103, "mean_absolute_difference_as_percent_of_the_mean_size": 0.7, "mean_absolute_difference_in_changes_between_members_as_percent_of_their_mean_size": 10.3}, "r²SCAN-D4 against ωB97M-V": {"on_each_member's_sign": {"agree": 9, "disagree": 0}, "on_each_pair's_order": {"agree": 34, "disagree": 0, "too_close_to_tell": 2}, "mean_difference": 0.171, "mean_absolute_difference_as_percent_of_the_mean_size": 1.1, "mean_absolute_difference_in_changes_between_members_as_percent_of_their_mean_size": 11.8}, "B2GP-PLYP-D3(BJ) against ωB97M-V": {"on_each_member's_sign": {"agree": 9, "disagree": 0}, "on_each_pair's_order": {"agree": 34, "disagree": 0, "too_close_to_tell": 2}, "mean_difference": 0.179, "mean_absolute_difference_as_percent_of_the_mean_size": 1.2, "mean_absolute_difference_in_changes_between_members_as_percent_of_their_mean_size": 10.9}, "CCSD(T) against ωB97M-V": {"on_each_member's_sign": {"agree": 9, "disagree": 0}, "on_each_pair's_order": {"agree": 34, "disagree": 0, "too_close_to_tell": 2}, "mean_difference": 0.176, "mean_absolute_difference_as_percent_of_the_mean_size": 1.2, "mean_absolute_difference_in_changes_between_members_as_percent_of_their_mean_size": 7.5}}}, {"quantity": "the threshold at 0 K of dissociative attachment, with the electron on what remains, in eV", "methods_and_checks": ["A threshold is the least energy that an electron has to bring for the parts at rest, with no barrier or resonance calculated, and a negative one means that the step gives out energy. Single points in PySCF, in a triple-zeta basis with diffuse functions (quadruple zeta for CCSD(T)), on ωB97X-D3(BJ) structures, with a shared spin–orbit shift and, unless the value is vertical, zero-point energy. A member may never have been made. Each ion has the lowest form that any start reached. Other isomers weren't searched for, and may lie lower. Thresholds of attachment aren't checked against measurements."], "members": [{"member": "e⁻ + Ta(O)H2 → TaH2⁻ + O (X = H)", "note": "The methods disagree on the spin of TaH2⁻: the quintet is lower in PBE0-D3(BJ) and r²SCAN-D4, by up to 0.20 eV. The relaxed TaH2⁻ is taken as the triplet in every method. In the reference determinant of B2GP-PLYP-D3(BJ), TaH2⁻ is a mixture of spins (⟨S²⟩ is 2.36, against 2.00 for a pure triplet), which makes B2GP-PLYP-D3(BJ) less sure.", "ωB97M-V": 7.49, "PBE0-D3(BJ)": 7.5, "r²SCAN-D4": 7.82, "B2GP-PLYP-D3(BJ)": 7.9, "CCSD(T)": 7.55}, {"member": "e⁻ + Ta(O)Me2 → TaMe2⁻ + O (X = Me)", "note": "The methods disagree on the spin of TaMe2⁻: the singlet is lower in r²SCAN-D4, by up to 0.03 eV. The relaxed TaMe2⁻ is taken as the triplet in every method. In the reference determinant of B2GP-PLYP-D3(BJ), TaMe2⁻ is a mixture of spins (⟨S²⟩ is 2.25, against 2.00 for a pure triplet), which makes B2GP-PLYP-D3(BJ) less sure.", "ωB97M-V": 7.68, "PBE0-D3(BJ)": 7.76, "r²SCAN-D4": 8.13, "B2GP-PLYP-D3(BJ)": 8.03, "CCSD(T)": 7.72}, {"member": "e⁻ + TaOF2 → TaF2⁻ + O (X = F)", "note": "The methods disagree on the spin of TaF2⁻: the singlet is lower in r²SCAN-D4, by up to 0.10 eV. The relaxed TaF2⁻ is taken as the triplet in every method.", "ωB97M-V": 6.42, "PBE0-D3(BJ)": 6.59, "r²SCAN-D4": 7.06, "B2GP-PLYP-D3(BJ)": 6.76, "CCSD(T)": 6.56}, {"member": "e⁻ + TaOCl2 → TaCl2⁻ + O (X = Cl)", "note": "The methods disagree on the spin of TaCl2⁻: the singlet is lower in r²SCAN-D4, by up to 0.10 eV. The relaxed TaCl2⁻ is taken as the triplet in every method.", "ωB97M-V": 6.34, "PBE0-D3(BJ)": 6.55, "r²SCAN-D4": 7.04, "B2GP-PLYP-D3(BJ)": 6.71, "CCSD(T)": 6.52}, {"member": "e⁻ + TaOBr2 → TaBr2⁻ + O (X = Br)", "note": "The methods disagree on the spin of TaBr2⁻: the singlet is lower in r²SCAN-D4, by up to 0.07 eV. The relaxed TaBr2⁻ is taken as the triplet in every method.", "ωB97M-V": 6.17, "PBE0-D3(BJ)": 6.4, "r²SCAN-D4": 6.87, "B2GP-PLYP-D3(BJ)": 6.57, "CCSD(T)": 6.38}, {"member": "e⁻ + TaOI2 → TaI2⁻ + O (X = I)", "note": "The methods disagree on the spin of TaI2⁻: the quintet is lower in PBE0-D3(BJ) and r²SCAN-D4, by up to 0.16 eV. The relaxed TaI2⁻ is taken as the triplet in every method.", "ωB97M-V": 6.05, "PBE0-D3(BJ)": 6.3, "r²SCAN-D4": 6.75, "B2GP-PLYP-D3(BJ)": 6.5, "CCSD(T)": 6.33}, {"member": "e⁻ + TaO(NH2)2 → Ta(NH2)2⁻ + O (X = NH2, amido)", "note": "In the reference determinant of B2GP-PLYP-D3(BJ), Ta(NH2)2⁻ is a mixture of spins (⟨S²⟩ is 2.30, against 2.00 for a pure triplet), which makes B2GP-PLYP-D3(BJ) less sure.", "ωB97M-V": 7.87, "PBE0-D3(BJ)": 7.93, "r²SCAN-D4": 8.34, "B2GP-PLYP-D3(BJ)": 8.21, "CCSD(T)": 7.93}, {"member": "e⁻ + TaO(OH)2 → Ta(OH)2⁻ + O (X = OH, hydroxo)", "note": "In the reference determinant of B2GP-PLYP-D3(BJ), Ta(OH)2⁻ is a mixture of spins (⟨S²⟩ is 2.22, against 2.00 for a pure triplet), which makes B2GP-PLYP-D3(BJ) less sure.", "ωB97M-V": 7.27, "PBE0-D3(BJ)": 7.37, "r²SCAN-D4": 7.79, "B2GP-PLYP-D3(BJ)": 7.59, "CCSD(T)": 7.34}, {"member": "e⁻ + TaO(OMe)2 → Ta(OMe)2⁻ + O (X = OMe, methoxo)", "note": "The methods disagree on the spin of Ta(OMe)2⁻: the singlet is lower in r²SCAN-D4, by up to 0.06 eV. The relaxed Ta(OMe)2⁻ is taken as the triplet in every method. In the reference determinant of B2GP-PLYP-D3(BJ), Ta(OMe)2⁻ is a mixture of spins (⟨S²⟩ is 2.19, against 2.00 for a pure triplet), which makes B2GP-PLYP-D3(BJ) less sure.", "ωB97M-V": 7.24, "PBE0-D3(BJ)": 7.32, "r²SCAN-D4": 7.74, "B2GP-PLYP-D3(BJ)": 7.57, "CCSD(T)": 7.33}], "agreement": {"margin": 0.05, "all methods": {"on_each_member's_sign": {"agree": 9, "disagree": 0}, "on_each_pair's_order": {"agree": 32, "disagree": 0, "too_close_to_tell": 4}}, "PBE0-D3(BJ) against ωB97M-V": {"on_each_member's_sign": {"agree": 9, "disagree": 0}, "on_each_pair's_order": {"agree": 34, "disagree": 0, "too_close_to_tell": 2}, "mean_difference": 0.132, "mean_absolute_difference_as_percent_of_the_mean_size": 1.9, "mean_absolute_difference_in_changes_between_members_as_percent_of_their_mean_size": 12.2}, "r²SCAN-D4 against ωB97M-V": {"on_each_member's_sign": {"agree": 9, "disagree": 0}, "on_each_pair's_order": {"agree": 33, "disagree": 0, "too_close_to_tell": 3}, "mean_difference": 0.557, "mean_absolute_difference_as_percent_of_the_mean_size": 8.0, "mean_absolute_difference_in_changes_between_members_as_percent_of_their_mean_size": 18.9}, "B2GP-PLYP-D3(BJ) against ωB97M-V": {"on_each_member's_sign": {"agree": 9, "disagree": 0}, "on_each_pair's_order": {"agree": 34, "disagree": 0, "too_close_to_tell": 2}, "mean_difference": 0.368, "mean_absolute_difference_as_percent_of_the_mean_size": 5.3, "mean_absolute_difference_in_changes_between_members_as_percent_of_their_mean_size": 6.1}, "CCSD(T) against ωB97M-V": {"on_each_member's_sign": {"agree": 9, "disagree": 0}, "on_each_pair's_order": {"agree": 33, "disagree": 0, "too_close_to_tell": 3}, "mean_difference": 0.126, "mean_absolute_difference_as_percent_of_the_mean_size": 1.8, "mean_absolute_difference_in_changes_between_members_as_percent_of_their_mean_size": 11.5}}}]}